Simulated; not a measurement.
{"formula": "Mg2FeO4", "space_group": "Fd-3m", "property": "Bader charges", "method": {"name": "r²SCAN+U (U = 2.5 eV on Fe), with Bader's analysis of the density", "program": "our DFT code", "known_error": "In our tests on over 100 crystals, our DFT code's and VASP's mean charges of an element differed by 0.01 e in the median, and by about 0.3 e at most, in perchlorates, where our DFT code's match a calculation with all the electrons."}, "notes": ["A Bader charge is not an oxidation state: in a salt it's usually smaller, and in an alloy it also counts how the atoms share the space.", "Our own script averages the atoms' charges, and gives any maximum of the density on a bond between two like atoms of a non-metal or metalloid to those atoms.", "Electrons between the atoms, as in an electride, count as an atom's unless the density has a maximum there.", "The remaining notes are on the crystal's structure and ground state.", "r²SCAN+U can choose the wrong magnetic order, or give one to a crystal that really has none."], "caution": "The crystal's structure or ground state is in some doubt; see the notes after the results.", "structure": {"origin_choice": 2, "cell": {"a": 8.358}, "sites": [["Mg", "16c", 0, 0, 0], ["Fe", "8b", 0.375, 0.375, 0.375], ["O", "32e", 0.247, 0.247, 0.247]], "relaxed_in": "r²SCAN+U (U = 2.5 eV on Fe)", "starting_structure": "a calculated one from the Alexandria database"}, "values": {"mean_charges_e": {"Mg": 1.75, "Fe": 1.89, "O": -1.35}, "mean_basin_volumes_Å3": {"Mg": 4.4, "Fe": 9.0, "O": 13.8}}, "ground_state": {"method": "r²SCAN+U", "program": "our DFT code", "energy_above_hull_meV_per_atom": 147, "magnetic_order": "ferromagnetic"}, "notes_on_the_results": {"notes": ["The remaining notes are on the crystal's structure and ground state.", "Another structure of this formula, one from Alexandria in space group Cmmm, lies 83 meV per atom below the crystal.", "The Fe ions lie on a symmetry axis and, by a rough count from the net moment, may have their d level partly filled. Uniform strains that split it led to no clearly lower state, but no run started from a Jahn–Teller distortion that alternates from ion to ion. So r²SCAN+U could have missed a gap that needs such a distortion, or an order of the orbitals or charges.", "The crystal comes out as a metal with its U, which suits insulators: a U favours moments, and an order of charges or orbitals that would open a gap can be missed."]}, "run_times": {"this_property": ["Our DFT code, r²SCAN+U single point with Bader charges (14 atoms, 9×9×9 k-mesh, spin-polarised): 53 s on 4 vCPUs (Intel Xeon)."]}}